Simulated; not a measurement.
{"formula": "SrAgSnTe3", "space_group": "P2_1/m", "property": "relaxed structure and formation energy", "method": {"name": "r²SCAN+rVV10", "program": "dft"}, "notes": ["The values with spin–orbit coupling rest on a further run, with no atom moved. All the others leave it out.", "The hull is built from a list of measured and predicted phases of these elements, in the same method. Most of those were relaxed by a learned potential and then loosely by DFT, which in a few left the potential's cell as it was.", "In our tests the cohesive energies of 22 transition metals missed by 0.4 eV per atom on average, and a compound carries its elements' errors in proportion.", "The states at the Fermi level are averaged over about 0.1 eV.", "A label such as Te1 counts that element's sites, in the structure's order.", "Our list of phases has no other structure of this formula, so none was compared."], "structure": {"cell": {"a": 8.966, "b": 4.455, "c": 9.561, "beta": 103.2}, "sites": [["Ag", "2e", 0.07, 0.25, 0.0778], ["Sr", "2e", 0.1774, 0.25, 0.7498], ["Sn", "2e", 0.6617, 0.25, 0.6435], ["Te", "2e", 0.1091, 0.25, 0.3816], ["Te", "2e", 0.5681, 0.25, 0.321], ["Te", "2e", 0.7422, 0.25, 0.9707]], "relaxed_in": "r²SCAN+rVV10", "before_relaxation": {"source": "a calculated one from the Alexandria database", "space_group": "P2_1/m", "cell": {"a": 9.18, "b": 4.459, "c": 9.713, "beta": 102.48}, "sites": [["Ag", "2e", 0.0715, 0.25, 0.0806], ["Sr", "2e", 0.1732, 0.25, 0.7456], ["Sn", "2e", 0.6596, 0.25, 0.6408], ["Te", "2e", 0.1095, 0.25, 0.3831], ["Te", "2e", 0.5694, 0.25, 0.3206], ["Te", "2e", 0.7495, 0.25, 0.9735]]}}, "values": {"formation_energy_eV_per_atom": -0.733, "energy_above_hull_meV_per_atom": 85, "cohesive_energy_eV_per_atom": 3.42, "band_gap_eV": 0.0, "states_at_fermi_level_per_eV_per_atom": 0.49, "unenhanced_sommerfeld_coefficient_mJ_per_K2_per_mol_of_atoms": 1.15, "density_g_per_cm3": 6.22, "volume_Å3_per_atom": 30.99, "magnetic_order": "none", "formation_energy_with_spin_orbit_eV_per_atom": -0.728, "band_gap_with_spin_orbit_eV": 0.0, "states_at_fermi_level_with_spin_orbit_per_eV_per_atom": 0.5, "dimensions_of_bonding": 3, "is_polar": false, "nearest_neighbours_Å": {"Ag–Ag": 2.81, "Ag–Te": 2.85, "Sn–Te": 3.01, "Sr–Te": 3.37}, "neighbours": {"Ag": "2 Ag at 2.81 Å, 4 Te (1 at 2.85, 1 at 2.88 and 2 at 2.89 Å) and 1 Sr at 3.48 Å [AgTe₄, with angles of 101, 103, 104 and 122°]", "Sr": "7 Te (2 at 3.37, 2 at 3.42 and 3 at 3.43 Å) and 1 Ag at 3.48 Å", "Sn": "6 Te at 3.01 to 3.11 Å [SnTe₆ octahedron, angles 84 to 94°]", "Te1": "1 Ag at 2.85 Å, 2 Sn at 3.08 Å and 3 Sr (2 at 3.42 and 1 at 3.43 Å)", "Te2": "3 Sn (1 at 3.01 and 2 at 3.11 Å) and 2 Sr at 3.37 Å", "Te3": "3 Ag (1 at 2.88 and 2 at 2.89 Å), 1 Sn at 3.05 Å and 2 Sr at 3.43 Å"}, "shortest_distances_of_other_pairs_Å": {"Ag–Sn": 3.86}, "lowest_mixture_of_other_formulas": [{"formula": "AgSnTe2", "space_group": "R-3m", "share_of_atoms": 0.667, "formation_energy_eV_per_atom": -0.208, "structure_is_by_analogy": true}, {"formula": "SrTe", "space_group": "Fm-3m", "share_of_atoms": 0.333, "formation_energy_eV_per_atom": -2.04, "structure_is_from": "the Materials Project"}], "energy_above_that_mixture_meV_per_atom": 85}, "notes_on_the_results": {"notes": ["DFT reaches this structure both by itself and after a learned potential has taken the relaxation's first steps. No distortion of lower symmetry was looked for, except any that an order of spins or orbitals brings, so the crystal may be unstable against one.", "Through its 4 Te, Ag shares edges with 2 Ag, 3 Sr and 2 Sn, and corners with 2 Ag (Ag–Te–Ag 101°), 3 Sr and 1 Sn. Through its 7 Te, Sr shares faces with 2 Sr, edges with 3 Ag, 2 Sr and 4 Sn, and corners with 3 Ag and 6 Sn. Through its 6 Te, Sn shares edges with 2 Ag, 4 Sr and 4 Sn, and corners with 1 Ag and 6 Sr.", "The formation energy is relative to fcc Ag, fcc Sr (ferromagnetic in r²SCAN+rVV10, unlike the real metal; the moments lower that metal by about 8 meV per Sr atom), grey Sn and trigonal Te.", "No lower state came from starting with parallel spins."], "on_the_method": {"known_error": "On compounds with a large volume per atom in our tests, it missed measured formation enthalpies by 0.06 eV per atom and volumes by 1.7% on average. Its competing phases and elements may have used any of our builds. Put on one zero, their energies agreed within 0.13 meV per atom in nine of ten, but about one magnetic run in fifty ended in another state."}}, "run_times": {"relaxation_and_ground_state": ["The learned potential PET-MAD, first guess at the structure, which DFT may not use (12 atoms): 11 s on 4 vCPUs (Intel Xeon).", "r²SCAN+rVV10 single point, 3 runs (12 atoms): from 19 s (80 k-points, light settings) to 39 s (30 k-points, spin-polarised) on 4 vCPUs, summing to 82 s.", "r²SCAN+rVV10 single point, 3 runs (12 atoms): from 13 s to 19 s (both of those: 80 k-points, spin-polarised, light settings) on 16 vCPUs, summing to 50 s.", "r²SCAN+rVV10 relaxation, 3 runs (12 atoms): from 17 s (36 k-points, spin-polarised, 5 steps) to 25 s (100 k-points, 7 steps) on 16 vCPUs (AMD EPYC), summing to 64 s.", "r²SCAN+rVV10 single point with band energies (12 atoms, 140 k-points, bands at 184 k-points): 14 s on 16 vCPUs (AMD EPYC).", "r²SCAN+rVV10 single point with density of states (12 atoms, 48 k-points, 384-point k-mesh for the density of states): 19 s on 16 vCPUs (AMD EPYC).", "r²SCAN+rVV10+SOC single point with density of states (12 atoms, 48 k-points, 384-point k-mesh for the density of states): 55 s on 16 vCPUs (AMD EPYC).", "Together these used 60 vCPU-minutes."]}}